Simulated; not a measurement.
{"formula": "KC3O4N3", "space_group": "C2/m", "property": "point defect", "of": {"defect": "N vacancy", "site": ["N", "8j", 0.1105, 0.2586, 0.7871]}, "method": {"name": "HSE06 supercell at one k-point, with the atoms held where r²SCAN left them after a search in PBEsol, and corrected for its size", "program": "VASP 6.6.1, with our DFT code for the band gap and the permittivities, and pydefect 0.10.1 for the correction", "known_error": "Seven anion vacancies' levels were 0.5 eV from measured ones on average."}, "notes": ["Only the nearest neighbours are listed, so longer bonds may be left out.", "The remaining notes are on the crystal's structure and ground state.", "The gap in r²SCAN is typically 20 to 30% too narrow, by our tests."], "caution": "Some of these results are doubtful; see the notes after them.", "values": {"host_band_gap_eV": 1.61, "stable_charges": [0, -1], "transition_levels": [{"charges": "0/-1", "above_valence_band_eV": 1.5, "below_conduction_band_eV": 0.11}]}, "structure": {"cell": {"a": 11.751, "b": 9.658, "c": 5.267, "beta": 112.05}, "sites": [["K", "4i", 0.1654, 0, 0.3703], ["C", "4g", 0, 0.4262, 0], ["C", "8j", 0.081, 0.3893, 0.8661], ["O", "8j", 0.0534, 0.1553, 0.8117], ["O", "8j", 0.1917, 0.2518, 0.6901], ["N", "4i", 0.3708, 0, 0.2082], ["N", "8j", 0.1105, 0.2586, 0.7871]], "relaxed_in": "r²SCAN", "starting_structure": "a measured one from the Crystallography Open Database"}, "ground_state": {"method": "r²SCAN", "program": "our DFT code", "energy_above_hull_meV_per_atom": 700, "magnetic_order": "none"}, "notes_on_the_results": {"notes": ["Charges from +3 to −1 were calculated, in a supercell of 66 atoms whose images lie 9.7 Å apart. There, at one mean-value k-point, away from Γ, VASP relaxed 15 defect structures with PBEsol, and then, with r²SCAN, the best at each charge that the defect held. A relaxation stops, often at its first step in the second functional, once it is predicted to gain under 4 meV more in the first or 8 meV in the second, and that gain is counted. One that runs out of steps may have up to 50 meV left. The size correction (after Kumagai and Oba) uses a static permittivity of 4.1 to 9.9 by axis. Of two sites it is on the one that is lowest at a charge of +1, by 2.17 eV in PBEsol. Its other charges were started only there, and on another site its levels may differ.", "VASP then ran HSE06 on three of the defect's structures and on the perfect cell, with the atoms held. Those are the states that were stable in r²SCAN or might become so, and the hybrid hasn't tested any other charge. The valence-band top is the perfect cell's highest level, moved by r²SCAN's step from its k-point to the true top, and the gap of 1.6 eV is HSE06's by our DFT code.", "As the Fermi level rises through the gap, the defect's charge goes from 0 to −1. (0/−1) lies 1.50 eV above the valence-band top and 0.11 eV below the conduction-band bottom. No positive state was found to be stable in the gap (though the crossing (+1/0) lies only 0.03 eV inside the valence band).", "Counting from the valence-band top, the study from r²SCAN's energies, in the same gap, has (0/−1) at 1.26 eV.", "At a charge of 0, with one unpaired electron and 59% of the atoms' spin on two O, one O atom nearby moves 1.3 Å, into the empty site, and then has 1 C at 1.34 Å and 1 O at 1.37 Å. At a charge of −1, one O atom nearby moves 1.2 Å, into the empty site, and then has 1 C at 1.34 Å and 1 O at 1.42 Å.", "At a charge of +1, HSE06 leaves a force of 1.1 eV/Å, net of any in the perfect cell, on an atom of a localised state that misses being stable by 0.03 eV, so that state might gain up to some tenths of an eV by relaxing.", "The level (0/−1) lies so near the conduction-band bottom that the charge −1 may not be stable."]}, "run_times": {"this_property": ["Our DFT code, r²SCAN single point (22 atoms, 36 k-points): 13 s on 4 vCPUs (Intel Xeon).", "Our DFT code, HSE06 single point with band energies (22 atoms, 75 k-points, bands at 4 k-points): 3.3 min on 16 vCPUs (AMD EPYC).", "Our DFT code, r²SCAN single point with band energies (22 atoms, 75 k-points, bands at 4 k-points): 16 s on 4 vCPUs (Intel Xeon).", "Our DFT code, r²SCAN DFPT Γ-point phonons, permittivity and Born charges with their ground state (22 atoms, 90 k-points, further k-points of its own for the field's response): 1.7 min on 16 vCPUs (AMD EPYC).", "pydefect, finite-size charge corrections, 16 runs: 2 to 4 s each on 4 vCPUs, summing to 36 s.", "Its runs, timed or not, include those on the perfect crystal, and the semilocal search for the defect's structures."]}}